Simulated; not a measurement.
{"formula": "AgAsO2", "space_group": "C2", "property": "Raman spectrum", "method": {"name": "harmonic modes at Γ, from force constants, Born charges and Raman tensors by perturbation theory in r²SCAN, with Placzek's formula for a powder's areas at 532 nm and 300 K, off resonance", "program": "The DFT code, with our own scripts for the modes, their symmetries and their areas", "known_error": "In our tests on 40 insulators, half of 110 measured Raman lines were met within 1.4%, and nine in ten within 7%; the line of largest area was the one that is measured strongest in 8 of 10 crystals (whose spectra we took from memory), and no efficiency was set against a measured one."}, "notes": ["Strongest means of largest area. Widths aren't calculated, and a narrow line may stand taller.", "Only a few kinds of bond are examined in naming a mode's motion, so it may also stretch others.", "Stability away from Γ wasn't calculated.", "The remaining notes are on the crystal's structure and ground state.", "r²SCAN puts Cu's and Ag's filled d levels too high, so such a compound's gap is typically 0.8 to 1.5 eV too narrow, and can close."], "caution": "Some of these results are doubtful; see the notes after them.", "structure": {"cell": {"a": 9.373, "b": 4.515, "c": 6.743, "beta": 110.75}, "sites": [["Ag", "4c", 0.1142, 0, 0.3272], ["As", "4c", 0.1657, 0.9406, 0.8324], ["O", "4c", 0.2131, 0.5579, 0.9033], ["O", "4c", 0.2255, 0.4964, 0.3197]], "relaxed_in": "r²SCAN", "starting_structure": "a calculated one from the Materials Project"}, "values": {"lines_allowed_by_symmetry": 21, "strongest_line_cm-1": 775, "strongest_line_percent_of_area": 27, "strongest_line_efficiency_1e-9_per_cm_per_sr": 340, "total_efficiency_1e-9_per_cm_per_sr": 1300, "lines": [{"frequency_cm-1": 52, "symmetry": "A", "area_percent_of_strongest": 37, "kinetic_energy_and_motion": "Ag 79%, As 16%"}, {"frequency_cm-1": 60, "symmetry": "B", "area_percent_of_strongest": 71, "kinetic_energy_and_motion": "Ag 98%"}, {"frequency_cm-1": 72, "symmetry": "A", "area_percent_of_strongest": 6, "kinetic_energy_and_motion": "Ag 54%, As 34%"}, {"frequency_cm-1": 98, "symmetry": "A", "area_percent_of_strongest": 10, "kinetic_energy_and_motion": "Ag 68%, As 25%"}, {"frequency_cm-1": 117, "symmetry": "B", "area_percent_of_strongest": "<1", "kinetic_energy_and_motion": "Ag 49%, As 34%, O 17%"}, {"frequency_cm-1": 150, "symmetry": "B", "area_percent_of_strongest": 1, "kinetic_energy_and_motion": "O 46%, Ag 28%, As 26%"}, {"frequency_cm-1": 153, "symmetry": "A", "area_percent_of_strongest": 7, "kinetic_energy_and_motion": "Ag 37%, As 33%, O 30%"}, {"frequency_cm-1": 174, "symmetry": "A", "area_percent_of_strongest": 5, "kinetic_energy_and_motion": "O 84%"}, {"frequency_cm-1": 215, "symmetry": "B", "area_percent_of_strongest": 9, "kinetic_energy_and_motion": "As 49%, O 44%"}, {"frequency_cm-1": 226, "symmetry": "B", "area_percent_of_strongest": 6, "kinetic_energy_and_motion": "O 52%, As 32%, Ag 16%"}, {"frequency_cm-1": 230, "symmetry": "A", "area_percent_of_strongest": 8, "kinetic_energy_and_motion": "As 53%, O 45%"}, {"frequency_cm-1": 318, "symmetry": "B", "area_percent_of_strongest": 9, "kinetic_energy_and_motion": "O 69%, As 30%"}, {"frequency_cm-1": 323, "symmetry": "A", "area_percent_of_strongest": 3, "kinetic_energy_and_motion": "O 87%"}, {"frequency_cm-1": 360, "symmetry": "A", "area_percent_of_strongest": 9, "kinetic_energy_and_motion": "O 72%, As 24%"}, {"frequency_cm-1": 383, "symmetry": "B", "area_percent_of_strongest": 1, "kinetic_energy_and_motion": "O 84%, As 16%"}, {"frequency_cm-1": 449, "symmetry": "A", "area_percent_of_strongest": 70, "kinetic_energy_and_motion": "O 66%, As 34%; stretches As–O"}, {"frequency_cm-1": 548, "symmetry": "B", "area_percent_of_strongest": 2, "kinetic_energy_and_motion": "O 83%, As 17%; stretches As–O"}, {"frequency_cm-1": 597, "symmetry": "A", "area_percent_of_strongest": 5, "kinetic_energy_and_motion": "O 93%; stretches As–O"}, {"frequency_cm-1": 678, "symmetry": "B", "area_percent_of_strongest": 1, "kinetic_energy_and_motion": "O 86%; stretches As–O"}, {"frequency_cm-1": 772, "symmetry": "B", "area_percent_of_strongest": 14, "kinetic_energy_and_motion": "O 89%; stretches As–O"}, {"frequency_cm-1": 775, "symmetry": "A", "area_percent_of_strongest": 100, "kinetic_energy_and_motion": "O 84%, As 16%; stretches As–O"}], "optical_modes_by_where_symmetry_allows_them": {"Raman and infrared": "11A + 10B"}, "mean_electronic_permittivity": 4.05}, "ground_state": {"method": "r²SCAN", "program": "dft", "energy_above_hull_meV_per_atom": 53, "magnetic_order": "none"}, "notes_on_the_results": {"notes": ["The line at 60 cm⁻¹ is 71% as strong as the strongest, so the calculation's error could make them change places.", "In the vibration at 775 cm⁻¹, with the largest move of an atom taken as 0.1 Å, the first-order changes of length include −0.01 to +0.12 Å for As–O (1.70 to 1.82 Å long, and changing most at 1.70) and −0.05 to 0.00 Å for Ag–O (2.32 to 2.62 Å long, and changing most at 2.51).", "For the three strongest lines, the sites with at least 15% of the kinetic energy are: O2 (84%) and As (16%) in the A line at 775 cm⁻¹; Ag (98%) in the B line at 60 cm⁻¹; O1 (65%) and As (34%) in the A line at 449 cm⁻¹. An element's sites are numbered in the structure's order.", "With a least direct gap of only 2.94 eV in r²SCAN, the Raman strengths are rough, and in our test a gap of 1.2 eV gave ZnO the wrong strongest line. They grow fast as a gap narrows, so any error in the gap shows in them, and a laser of 2.33 eV that is near the real gap, or above it, gives other strengths, by resonance.", "Polar modes are given at their transverse frequencies, with only the Raman area that is scattered within about 15 cm⁻¹ of those. Their longitudinal and oblique waves scatter at other frequencies, up to 810 cm⁻¹, and are left out of the lines, the total and the shares."]}, "run_times": {"this_property": ["r²SCAN DFPT Γ-point phonons, permittivity and Born charges with their ground state (8 atoms, 120 k-points, further k-points of its own for the field's response): 57 s on 4 vCPUs (Intel Xeon 6975P-C).", "r²SCAN DFPT Raman tensors and χ⁽²⁾ with their ground state (8 atoms, 100 k-points, further k-points of its own for the field's response): 50 s on 16 vCPUs (AMD EPYC).", "Together these used 17 vCPU-minutes."]}}